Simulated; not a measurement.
{"property": "hyperfine couplings of a paramagnetic defect, as ESR and ENDOR would see them", "host": "bixbyite In₂O₃", "formula": "In2O3", "defect": "Ge on a site of In next to Zn on a site of In", "symbol": "Ge_In–Zn_In", "charge": 1, "spin_S": "1/2", "lies_on": "site 1 of In's 2 kinds (6 O at a mean 2.18 Å in the crystal) and site 2 of In's 2 kinds (6 O at a mean 2.19 Å in the crystal)", "method": "Every coupling is calculated by DFT, and not measured, in the plane-wave PAW program VASP 6.6.1 (a patched build), with the tensors as in Szász, Hornos, Marsman and Gali (Phys. Rev. B 88, 075202). Each is under its method's name: the screened hybrid HSE06; DD-PBE0, an unscreened hybrid with a share of 1/ε∞ = 0.232 of exact exchange (with ε∞ from r²SCAN in our DFT code); the meta-GGA r²SCAN; or the GGA PBEsol. With less exact exchange a trapped carrier tends to spread further. The cell has 160 sites, on r²SCAN's lattice from our DFT code, with the Γ point alone, a cutoff of 400 eV and the PAW files Ge_d_GW, In_d, O and Zn_GW. The starting structure and the spin came from an earlier search over sites, shapes and spins, in r²SCAN and HSE06 in our DFT code. HSE06 relaxed it at that spin, aiming at forces under 0.05 eV/Å. Each method was then made self-consistent at that one structure and spin, from HSE06's orbitals. The contact term includes VASP's perturbative term for the core's polarisation at O, which VASP finds with a GGA's potential in every method. It leaves out the frozen core's polarisation at Ge, In and Zn. The calculation is scalar-relativistic, with no spin–orbit coupling, and so has no g shift and no orbital term. It has no vibrations either. Nuclear spins, moments and abundances are from EasySpin's table, after Stone (IAEA INDC(NDS)-0658 and 0650). For Zn the quadrupole moment is from Stone's later table (INDC(NDS)-0833).", "lab_check": "For nuclei other than transition-metal guests' own, the method passed its check against 73 measured couplings of 45 centres: HSE06's median error in a coupling's size was 7%, with 65 within 30%. DD-PBE0's was 7%, r²SCAN's 10% and PBEsol's 19%. HSE06's median error in 16 measured quadrupole couplings' sizes was 8%, and 58 of 71 centres had the point group of their source's model. Signs weren't checked, and many of the measured values were read from abstracts or from others' tables. Another 8 measured centres have no finished calculation.", "known_error": "In tests in HSE06 on a few centres, the largest coupling of the atom with the most spin changed by up to 7% in a cell twice as large (5 centres, in SiC, AlN, Si₃N₄ and HfO₂), by up to 3% with a higher cutoff and finer grids (9 centres), and by under 1% when relaxed further (10). In the first two of those tests, weaker couplings changed by up to 11% and 6%. All of those were at the Γ point. For five more centres in smaller cells of InGaZnO₄, In₂O₃ and ZnO, three of them at a mean-value point, the higher cutoff and finer grids changed none by over 4%. In narrower gaps the spin reaches further, and the errors are larger: for Se⁺ in Si, in PBEsol, 512 sites on a mesh changed the nearest Si's coupling by about 20%, and a weaker one by over a factor of two. Each PAW file was tested on a few small radicals or free ions, against all-electron X2C in PySCF in the same functional, with the coupling's operator by our own code. Each isotope below has VASP's error in a for the worst test with s-like spin, and for the worst with pure p or d spin, whose a comes from polarisation alone, where there was such a test. Those errors are percentages of the all-electron HSE06 value, and a positive one lies on the side away from zero. With p or d spin, much of r²SCAN's and PBEsol's difference from HSE06 in a is this error in the core's treatment, so b and the atoms' spins compare the functionals more fairly. The field gradients weren't tested in that way. Quadrupole couplings of B, Zn, Ga, Ge and In may be somewhat off. Searching 61 defects again, with three times the random moves, found a lower state at 7 of their 183 stable charges (4%).", "definitions": "Couplings are for H = S·A·I, with the state's whole spin S, and include the sign of the isotope's magnetic moment. The isotropic part a is the contact term. The axial part b is half of the dipolar principal value of largest size, so an axial tensor has a + 2b along its axis and a − b across it. At g = 2, 28.0 MHz splits a line by 1 mT. Vzz is the electric field gradient's principal value of largest size, and η is |Vxx − Vyy|/|Vzz|. In the methods other than HSE06, b and Vzz are from the principal values whose axes lie nearest to HSE06's. An atom's spin is the net spin, in electrons, of all the space that is nearer to it than to any other atom, so a vacancy's is shared among its neighbours. The parts by angular momentum are those within its PAW sphere, which misses much of a diffuse orbital and can take in some of a neighbour's. Places are in Å from the defect's middle. They and the axes are in the Cartesian frame of the primitive cell below. A small v is a vacancy.", "notes": ["The search met a lower state, at this charge or another, in which the host had rearranged further or another defect had formed. That state wasn't taken as a start."], "structure_in_HSE06": {"in_words": "One Ge lies on a 6-fold site of In, with 6 O at 1.89 to 1.98 Å. One Zn lies on a 6-fold site of In, with 6 O at 2.04 to 2.40 Å. Those two atoms are 3.25 Å apart.", "atoms_as_element_x_y_z_spin": ["Ge -1.03 0.04 1.26 0.00", "Zn 1.03 -0.04 -1.26 0.01", "O 0.18 1.30 0.54 0.00", "O -0.24 -1.23 0.01 0.01", "O -2.31 0.81 0.00 0.00", "O 0.21 -0.77 2.55 0.00", "O -2.31 -1.23 2.06 0.00", "O -1.86 1.30 2.54 0.00", "O 2.63 -0.85 -0.28 0.20", "O 0.01 1.39 -2.38 0.01", "O 0.36 -1.34 -2.79 0.00", "O 2.77 0.88 -2.24 0.67"]}, "spin_on_all_atoms_by_element": {"HSE06": {"Ge": 0.0, "In": -0.02, "O": 1.02, "Zn": 0.01}, "DD-PBE0": {"Ge": 0.0, "In": -0.02, "O": 1.02, "Zn": 0.01}, "r²SCAN": {"Ge": 0.0, "In": -0.02, "O": 0.99, "Zn": 0.03}, "PBEsol": {"Ge": 0.0, "In": -0.01, "O": 0.97, "Zn": 0.05}}, "isotopes": {"⁶⁷Zn": {"I": "5/2", "γ/2π_MHz/T": 2.669, "Q_barn": 0.122, "natural_abundance_percent": 4.1, "tests_on_radicals": {"with s-like spin": {"all_electron_a_in_HSE06_MHz": 577, "VASP's_error_percent": {"HSE06": -2, "r²SCAN": -1, "PBEsol": 0}}, "VASP's_error_in_b_in_HSE06_percent": 3}}, "⁷³Ge": {"I": "9/2", "γ/2π_MHz/T": -1.49, "Q_barn": -0.19, "natural_abundance_percent": 7.73, "tests_on_radicals": {"with s-like spin": {"all_electron_a_in_HSE06_MHz": -209, "VASP's_error_percent": {"HSE06": -3, "r²SCAN": -4, "PBEsol": 0}}, "with pure p spin": {"all_electron_a_in_HSE06_MHz": -60.2, "VASP's_error_percent": {"HSE06": -12, "r²SCAN": -18, "PBEsol": 1}}, "VASP's_error_in_b_in_HSE06_percent": -1}}, "¹⁷O": {"I": "5/2", "γ/2π_MHz/T": -5.774, "Q_barn": -0.0256, "natural_abundance_percent": 0.038, "tests_on_radicals": {"with s-like spin": {"all_electron_a_in_HSE06_MHz": -275, "VASP's_error_percent": {"HSE06": 3, "r²SCAN": 15, "PBEsol": 6}}, "with pure p spin": {"all_electron_a_in_HSE06_MHz": -58.8, "VASP's_error_percent": {"HSE06": 5, "r²SCAN": 69, "PBEsol": 19}}, "VASP's_error_in_b_in_HSE06_percent": 2}}, "¹¹⁵In": {"I": "9/2", "γ/2π_MHz/T": 9.386, "Q_barn": 0.77, "natural_abundance_percent": 95.71, "tests_on_radicals": {"with s-like spin": {"all_electron_a_in_HSE06_MHz": 3007, "VASP's_error_percent": {"HSE06": -3, "r²SCAN": 0, "PBEsol": 1}}, "with pure p spin": {"all_electron_a_in_HSE06_MHz": -489, "VASP's_error_percent": {"HSE06": -3, "r²SCAN": 2, "PBEsol": -2}}, "VASP's_error_in_b_in_HSE06_percent": 0}}}, "about_the_shells": "No symmetry was imposed on the runs. The approximate point group has those of the crystal's operations that keep the nearby atoms within 0.07 Å (0.2 Å in a flexible network, if its bonds match), and the main spins and their couplings within 15%, in HSE06 or on a mesh if one was run. Spins and tensors are averaged over it, since the supercell and its k-point often have less symmetry than the defect. Where they split like nuclei by more than that, the group found is too low. A shell is the nuclei of one element that lie about as far from the defect's middle and whose principal values match within about 5% of the largest, by symmetry or by chance. Its values are their mean, and its place, neighbours and axis are those of one of them. Only the defect's own atoms, those with the most spin and the most strongly coupled are given, and none that lies nearly as close to the defect's image in the next cell. The values are for one frozen structure, whose spin can be gathered on fewer atoms than ESR finds. A real centre that hops or tunnels between like distortions shows their average, and one on another of the host's sites may differ.", "approximate_point_group": "C1", "shells": [{"nucleus": "⁶⁷Zn", "count": 1, "role": "the defect's own", "place_Å": "1.03 -0.04 -1.26", "from_the_nearest_atom_with_the_most_spin_Å": 2.19, "neighbours": "5 O at 2.04 to 2.19 Å", "spin_on_each_atom": {"HSE06": 0.005, "DD-PBE0": 0.007, "r²SCAN": 0.03, "PBEsol": 0.046}, "spin_in_its_sphere_in_HSE06": {"s": -0.01, "p": -0.006, "d": 0.024}, "isotropic_a_MHz": {"HSE06": -41.4, "DD-PBE0": -41.2, "r²SCAN": -44.2, "PBEsol": -30.1}, "axial_b_MHz": {"HSE06": -2.55, "DD-PBE0": -2.71, "r²SCAN": -5.32, "PBEsol": -6.49}, "principal_values_in_HSE06_MHz": [-46.5, -40.2, -37.5], "axis_of_b_in_HSE06": "0.03 0.75 0.66", "quadrupole_coupling_eQVzz/h_MHz": {"HSE06": -12.1, "DD-PBE0": -11.9, "r²SCAN": -9.42, "PBEsol": -8.37}, "η_in_HSE06": 0.35}, {"nucleus": "⁷³Ge", "count": 1, "role": "the defect's own", "place_Å": "-1.03 0.04 1.26", "from_the_nearest_atom_with_the_most_spin_Å": 5.23, "neighbours": "6 O at 1.89 to 1.98 Å", "spin_on_each_atom": {"HSE06": 0.0, "DD-PBE0": 0.0, "r²SCAN": 0.0, "PBEsol": 0.0}, "isotropic_a_MHz": {"HSE06": 0.21, "DD-PBE0": 0.22, "r²SCAN": 0.57, "PBEsol": 0.75}, "axial_b_MHz": {"HSE06": -0.02, "DD-PBE0": -0.02, "r²SCAN": -0.03, "PBEsol": -0.02}, "principal_values_in_HSE06_MHz": [0.25, 0.23, 0.16], "quadrupole_coupling_eQVzz/h_MHz": {"HSE06": -12.9, "DD-PBE0": -12.9, "r²SCAN": -12.1, "PBEsol": -11.7}, "η_in_HSE06": 0.95}, {"nucleus": "¹⁷O", "count": 1, "role": "the one with the most spin in HSE06", "place_Å": "2.77 0.88 -2.24", "neighbours": "1 Zn at 2.19 Å and 3 In at 2.26 to 2.43 Å", "spin_on_each_atom": {"HSE06": 0.672, "DD-PBE0": 0.662, "r²SCAN": 0.537, "PBEsol": 0.433}, "spin_in_its_sphere_in_HSE06": {"s": 0.011, "p": 0.558}, "isotropic_a_MHz": {"HSE06": -48.4, "DD-PBE0": -46.4, "r²SCAN": -76.1, "PBEsol": -26.9}, "core's_part_of_a_in_HSE06_MHz": 89.0, "axial_b_MHz": {"HSE06": -102, "DD-PBE0": -101, "r²SCAN": -82.3, "PBEsol": -64.4}, "principal_values_in_HSE06_MHz": [-252, 53.8, 53.0], "axis_of_b_in_HSE06": "-0.04 -0.69 0.73", "quadrupole_coupling_eQVzz/h_MHz": {"HSE06": -12.1, "DD-PBE0": -11.9, "r²SCAN": -9.56, "PBEsol": -7.6}, "η_in_HSE06": 0.09}, {"nucleus": "¹¹⁵In", "count": 1, "place_Å": "1.44 2.21 -3.79", "from_the_nearest_atom_with_the_most_spin_Å": 2.43, "neighbours": "6 O at 2.11 to 2.43 Å", "spin_on_each_atom": {"HSE06": -0.004, "DD-PBE0": -0.004, "r²SCAN": -0.004, "PBEsol": -0.002}, "spin_in_its_sphere_in_HSE06": {"s": -0.008, "p": -0.005, "d": 0.007}, "isotropic_a_MHz": {"HSE06": -212, "DD-PBE0": -206, "r²SCAN": -165, "PBEsol": -107}, "axial_b_MHz": {"HSE06": 2.47, "DD-PBE0": 2.42, "r²SCAN": 1.46, "PBEsol": 1.31}, "principal_values_in_HSE06_MHz": [-215, -214, -207], "axis_of_b_in_HSE06": "-0.20 0.79 -0.58", "quadrupole_coupling_eQVzz/h_MHz": {"HSE06": -134, "DD-PBE0": -134, "r²SCAN": -125, "PBEsol": -123}, "η_in_HSE06": 0.19}, {"nucleus": "¹⁷O", "count": 1, "place_Å": "2.63 -0.85 -0.28", "from_the_nearest_atom_with_the_most_spin_Å": 2.61, "neighbours": "1 Zn at 2.04 Å and 3 In at 2.24 to 2.27 Å", "spin_on_each_atom": {"HSE06": 0.204, "DD-PBE0": 0.208, "r²SCAN": 0.225, "PBEsol": 0.214}, "spin_in_its_sphere_in_HSE06": {"s": 0.006, "p": 0.183}, "isotropic_a_MHz": {"HSE06": -36.5, "DD-PBE0": -35.5, "r²SCAN": -46.0, "PBEsol": -24.1}, "core's_part_of_a_in_HSE06_MHz": 29.7, "axial_b_MHz": {"HSE06": -33.7, "DD-PBE0": -34.3, "r²SCAN": -36.3, "PBEsol": -33.2}, "principal_values_in_HSE06_MHz": [-104, -2.88, -2.76], "axis_of_b_in_HSE06": "0.08 -0.67 0.74", "quadrupole_coupling_eQVzz/h_MHz": {"HSE06": -3.52, "DD-PBE0": -3.59, "r²SCAN": -3.95, "PBEsol": -3.85}, "η_in_HSE06": 0.11}, {"nucleus": "¹¹⁵In", "count": 1, "place_Å": "1.45 -2.09 1.18", "from_the_nearest_atom_with_the_most_spin_Å": 4.71, "neighbours": "6 O at 2.14 to 2.26 Å", "spin_on_each_atom": {"HSE06": -0.001, "DD-PBE0": -0.001, "r²SCAN": -0.001, "PBEsol": 0.001}, "spin_in_its_sphere_in_HSE06": {"s": -0.004, "d": 0.004}, "isotropic_a_MHz": {"HSE06": -100, "DD-PBE0": -99.5, "r²SCAN": -111, "PBEsol": -82.4}, "axial_b_MHz": {"HSE06": 3.0, "DD-PBE0": 3.12, "r²SCAN": 2.93, "PBEsol": 3.05}, "principal_values_in_HSE06_MHz": [-104, -103, -94.4], "axis_of_b_in_HSE06": "0.49 0.63 -0.60", "quadrupole_coupling_eQVzz/h_MHz": {"HSE06": 94.3, "DD-PBE0": 94.0, "r²SCAN": 91.9, "PBEsol": 96.4}, "η_in_HSE06": 0.72}, {"nucleus": "¹¹⁵In", "count": 1, "place_Å": "4.11 2.58 -1.57", "from_the_nearest_atom_with_the_most_spin_Å": 2.27, "neighbours": "6 O at 2.11 to 2.27 Å", "spin_on_each_atom": {"HSE06": -0.005, "DD-PBE0": -0.005, "r²SCAN": -0.004, "PBEsol": -0.002}, "spin_in_its_sphere_in_HSE06": {"s": -0.003, "p": -0.004}, "isotropic_a_MHz": {"HSE06": -84.3, "DD-PBE0": -82.7, "r²SCAN": -89.4, "PBEsol": -73.5}, "axial_b_MHz": {"HSE06": -1.48, "DD-PBE0": -1.41, "r²SCAN": -0.95, "PBEsol": -0.19}, "principal_values_in_HSE06_MHz": [-87.3, -83.6, -82.1], "axis_of_b_in_HSE06": "0.82 0.43 0.38", "quadrupole_coupling_eQVzz/h_MHz": {"HSE06": 169, "DD-PBE0": 168, "r²SCAN": 151, "PBEsol": 143}, "η_in_HSE06": 0.58}, {"nucleus": "¹¹⁵In", "count": 1, "place_Å": "4.10 -0.02 -3.83", "from_the_nearest_atom_with_the_most_spin_Å": 2.26, "neighbours": "6 O at 2.16 to 2.26 Å", "spin_on_each_atom": {"HSE06": -0.005, "DD-PBE0": -0.005, "r²SCAN": -0.004, "PBEsol": -0.002}, "spin_in_its_sphere_in_HSE06": {"s": -0.003, "p": -0.004}, "isotropic_a_MHz": {"HSE06": -80.3, "DD-PBE0": -78.6, "r²SCAN": -88.5, "PBEsol": -77.7}, "axial_b_MHz": {"HSE06": -1.31, "DD-PBE0": -1.23, "r²SCAN": -0.74, "PBEsol": 0.33}, "principal_values_in_HSE06_MHz": [-82.9, -79.8, -78.2], "axis_of_b_in_HSE06": "0.73 -0.31 -0.60", "quadrupole_coupling_eQVzz/h_MHz": {"HSE06": 163, "DD-PBE0": 162, "r²SCAN": 148, "PBEsol": 149}, "η_in_HSE06": 0.38}], "agreement_between_methods": {"about": "Each is against HSE06. The overlap is 1 − Σ|s − s′|/Σ(|s| + |s′|) over all atoms, and is 1 where their spins are the same. The counts and the mean are over the shells above that have a principal value of 5 MHz or more in HSE06, and the mean is of the changes' sizes, in the principal value whose axis lies nearest to that of HSE06's largest. DD-PBE0 has nearly HSE06's share of exact exchange in this host, so their agreement is little test.", "DD-PBE0": {"overlap_of_the_atoms'_spins": 0.99, "shells_with_the_same_sign_of_a": "7 of 7", "same_strongest_shell": true, "mean_change_in_the_largest_principal_value_percent": 1}, "r²SCAN": {"overlap_of_the_atoms'_spins": 0.87, "shells_with_the_same_sign_of_a": "7 of 7", "same_strongest_shell": true, "mean_change_in_the_largest_principal_value_percent": 12}, "PBEsol": {"overlap_of_the_atoms'_spins": 0.77, "shells_with_the_same_sign_of_a": "7 of 7", "same_strongest_shell": true, "mean_change_in_the_largest_principal_value_percent": 21}}, "host_crystal": {"space_group": "Ia-3", "primitive_cell_Å": ["5.0785 5.0785 5.0785", "5.0785 -5.0785 -5.0785", "-5.0785 5.0785 -5.0785"], "supercell_matrix": [[-1, 1, 0], [-1, -1, -2], [-1, -2, -1]], "nearest_image_Å": 14.4}, "run_times": ["a rough start in PBEsol or PBEsol+U, an HSE06 relaxation, and the couplings in HSE06 and then in the three other methods, in VASP (160 atoms): 7,326 s on 32 vCPUs (AMD EPYC)."]}